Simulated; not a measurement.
{"formula": "TiNbGe", "space_group": "I4/mmm", "property": "relaxed structure and formation energy", "method": {"name": "r²SCAN", "program": "dft", "known_error": "On alloys and other crystals with few anions or none in our tests, it missed measured formation enthalpies by 0.05 eV per atom and volumes by 1.5% on average. Its competing phases and elements may have used any of our builds. Put on one zero, their energies agreed within 0.13 meV per atom in nine of ten, but about one magnetic run in fifty ended in another state."}, "notes": ["A learned potential took the relaxation's first steps, and DFT finished it. No distortion of lower symmetry was looked for, except any that an order of spins or orbitals brings, so the crystal may be unstable against one.", "The hull is built from a list of measured and predicted phases of these elements, in the same method. Most of those were relaxed by a learned potential and then loosely by DFT, which in a few left the potential's cell as it was.", "In our tests the cohesive energies of 22 transition metals missed by 0.4 eV per atom on average, and a compound carries its elements' errors in proportion.", "The states at the Fermi level are averaged over about 0.1 eV.", "The formation energy is relative to ω-Ti (lower in r²SCAN than its usual form), bcc Nb and diamond Ge."], "caution": "Some of these results are doubtful; see the notes after them.", "values": {"formation_energy_eV_per_atom": -0.576, "energy_above_hull_meV_per_atom": 46, "cohesive_energy_eV_per_atom": 5.58, "band_gap_eV": 0.0, "states_at_fermi_level_per_eV_per_atom": 0.53, "unenhanced_sommerfeld_coefficient_mJ_per_K2_per_mol_of_atoms": 1.26, "density_g_per_cm3": 6.97, "volume_Å3_per_atom": 16.96, "magnetic_order": "none", "dimensions_of_bonding": 3, "is_polar": false, "nearest_neighbours_Å": {"Ti–Ge": 2.61, "Nb–Nb": 2.67}, "neighbours": {"Ti": "5 Ge (1 at 2.61 and 4 at 2.71 Å), 4 Nb at 3.12 Å and 4 Ti at 3.44 Å", "Nb": "4 Nb at 2.67 Å, 4 Ge at 2.78 Å and 4 Ti at 3.12 Å [distorted cuboctahedron]", "Ge": "5 Ti (1 at 2.61 and 4 at 2.71 Å) and 4 Nb at 2.78 Å"}, "shortest_distances_of_other_pairs_Å": {"Ge–Ge": 3.77}, "lowest_mixture_of_other_formulas": [{"formula": "Ti3Nb7Ge6", "space_group": "Cm", "share_of_atoms": 0.508, "formation_energy_eV_per_atom": -0.641, "structure_is_from": "our own calculations"}, {"formula": "Ti5Ge3", "space_group": "P6_3/mcm", "share_of_atoms": 0.381, "formation_energy_eV_per_atom": -0.75, "structure_is_from": "the Materials Project"}, {"formula": "Nb", "share_of_atoms": 0.111}], "energy_above_that_mixture_meV_per_atom": 35}, "structure": {"cell": {"a": 3.775, "c": 14.279}, "sites": [["Ti", "4e", 0, 0, 0.1742], ["Nb", "4c", 0, 0.5, 0], ["Ge", "4e", 0, 0, 0.3566]], "relaxed_in": "r²SCAN", "before_relaxation": {"source": "a calculated one from the Alexandria database", "space_group": "I4/mmm", "cell": {"a": 3.798, "c": 14.346}, "sites": [["Ti", "4e", 0, 0, 0.1742], ["Nb", "4c", 0, 0.5, 0], ["Ge", "4e", 0, 0, 0.3564]]}}, "notes_on_the_results": {"notes": ["The crystal lies 46 meV per atom above another structure of this formula, one from OQMD in space group P-62m. That structure has a formation energy of −0.622 eV per atom and 16.4 Å³ per atom, and is listed with 9 atoms in its primitive cell. On its own mesh of k-points, that structure's gap is zero in r²SCAN.", "No lower state came from starting with parallel or opposed spins."]}, "run_times": {"relaxation_and_ground_state": ["The learned potential PET-MAD, first guess at the structure, which DFT may not use (6 atoms): 13 s on 4 vCPUs (AMD EPYC).", "r²SCAN single point, 12 runs: from 6 s (6 atoms, 400 k-points, light settings) to 34 s (12 atoms, 200 k-points, spin-polarised, light settings) on 4 vCPUs (Intel Xeon), summing to 3.1 min.", "r²SCAN relaxation (6 atoms, 400 k-points, 5 steps): 16 s on 4 vCPUs (Intel Xeon).", "r²SCAN single point with band energies (6 atoms, 512 k-points, bands at 184 k-points): 15 s on 4 vCPUs (Intel Xeon).", "Together these used 15 vCPU-minutes."]}}